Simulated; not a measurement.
{"formula": "CuInTe2", "space_group": "I-42d", "property": "shifts of the vibrations at Γ with pressure", "method": {"name": "harmonic modes at Γ, from force constants by displacements in r²SCAN+rVV10, in cells with 2% less and more volume, with the shape and atoms relaxed", "program": "The DFT code, with our own scripts for the modes and their slopes", "known_error": "In our tests on 14 insulators without moments, half of 62 measured slopes, all under 10 cm⁻¹ per GPa, were met within 0.4, and nine in ten within 1.1."}, "notes": ["A Grüneisen parameter is −d ln ν/d ln V, and a slope is that times the frequency over the bulk modulus, both at zero pressure and 0 K.", "Under 50 cm⁻¹ neither a Grüneisen parameter nor a slope counts as a value, since a small error in the forces can change them much.", "In our tests, two codes' Grüneisen parameters differed by up to 0.15 for lines above 170 cm⁻¹, and mostly by up to 0.4 for those from 90 to 150, and none under 90 was compared. For a line near 90 cm⁻¹ that pressure softens fast, they were −5.9 and −4.4.", "Polar modes are taken at their transverse frequencies.", "The values leave out spin–orbit coupling.", "The remaining notes are on the crystal's structure and ground state.", "The ground state's two gaps alone don't show whether spin–orbit coupling has inverted the bands.", "r²SCAN+rVV10 puts Cu's and Ag's filled d levels too high, so such a compound's gap is typically 0.6 to 1.1 eV too narrow, and can close.", "With spin–orbit coupling a gap in r²SCAN+rVV10 is usually too narrow, unless the bands are inverted, so it needn't be nearer the real one than the gap without."], "values": {"highest_mode_slope_cm-1_per_GPa": 6.3, "highest_mode_gruneisen_parameter": 1.89, "least_gruneisen_parameter_of_modes_from_50_cm-1": -0.5, "modes": [{"frequency_cm-1": 49, "symmetry": "E", "allowed_in": "Raman and infrared", "gruneisen_parameter": null, "slope_cm-1_per_GPa": null, "kinetic_energy_and_motion": "Te 49%, In 34%, Cu 17%"}, {"frequency_cm-1": 62, "symmetry": "B2", "allowed_in": "Raman and infrared", "gruneisen_parameter": -0.3, "slope_cm-1_per_GPa": -0.4, "kinetic_energy_and_motion": "Te 43%, In 31%, Cu 26%"}, {"frequency_cm-1": 64, "symmetry": "E", "allowed_in": "Raman and infrared", "gruneisen_parameter": -0.5, "slope_cm-1_per_GPa": -0.6, "kinetic_energy_and_motion": "Te 49%, Cu 28%, In 23%"}, {"frequency_cm-1": 69, "symmetry": "B1", "allowed_in": "Raman", "gruneisen_parameter": -0.3, "slope_cm-1_per_GPa": -0.4, "kinetic_energy_and_motion": "Te 44%, In 38%, Cu 18%"}, {"frequency_cm-1": 130, "symmetry": "A1", "allowed_in": "Raman", "gruneisen_parameter": 1.6, "slope_cm-1_per_GPa": 4.0, "kinetic_energy_and_motion": "Te 100%"}, {"frequency_cm-1": 131, "symmetry": "A2", "allowed_in": "neither Raman nor infrared", "gruneisen_parameter": 1.6, "slope_cm-1_per_GPa": 3.9, "kinetic_energy_and_motion": "Te 100%"}, {"frequency_cm-1": 137, "symmetry": "E", "allowed_in": "Raman and infrared", "gruneisen_parameter": 2.1, "slope_cm-1_per_GPa": 5.5, "kinetic_energy_and_motion": "Cu 78%, In 20%; stretches Cu–Te"}, {"frequency_cm-1": 142, "symmetry": "A2", "allowed_in": "neither Raman nor infrared", "gruneisen_parameter": 1.6, "slope_cm-1_per_GPa": 4.5, "kinetic_energy_and_motion": "Te 100%"}, {"frequency_cm-1": 150, "symmetry": "B1", "allowed_in": "Raman", "gruneisen_parameter": 1.9, "slope_cm-1_per_GPa": 5.5, "kinetic_energy_and_motion": "Cu 71%, In 29%; stretches Cu–Te"}, {"frequency_cm-1": 163, "symmetry": "B2", "allowed_in": "Raman and infrared", "gruneisen_parameter": 1.6, "slope_cm-1_per_GPa": 5.1, "kinetic_energy_and_motion": "Te 47%, In 37%, Cu 16%"}, {"frequency_cm-1": 165, "symmetry": "E", "allowed_in": "Raman and infrared", "gruneisen_parameter": 2.3, "slope_cm-1_per_GPa": 7.2, "kinetic_energy_and_motion": "Te 42%, Cu 40%, In 17%; stretches Cu–Te"}, {"frequency_cm-1": 167, "symmetry": "E", "allowed_in": "Raman and infrared", "gruneisen_parameter": 2.0, "slope_cm-1_per_GPa": 6.3, "kinetic_energy_and_motion": "Te 52%, In 36%"}, {"frequency_cm-1": 173, "symmetry": "E", "allowed_in": "Raman and infrared", "gruneisen_parameter": 1.81, "slope_cm-1_per_GPa": 6.0, "kinetic_energy_and_motion": "Te 47%, In 43%"}, {"frequency_cm-1": 175, "symmetry": "B2", "allowed_in": "Raman and infrared", "gruneisen_parameter": 2.52, "slope_cm-1_per_GPa": 8.5, "kinetic_energy_and_motion": "Te 51%, Cu 43%; stretches Cu–Te"}, {"frequency_cm-1": 176, "symmetry": "B1", "allowed_in": "Raman", "gruneisen_parameter": 1.89, "slope_cm-1_per_GPa": 6.3, "kinetic_energy_and_motion": "Te 56%, In 33%"}], "bulk_modulus_GPa": 52, "percent_change_of_axes_for_1_percent_of_volume": {"a": 0.33, "c": 0.34}}, "measured": ["Measured: bulk modulus 45.4 GPa (chalcopyrite).", "Measured: bulk modulus 36 GPa (chalcopyrite).", "Measured: bulk modulus 45 GPa (at room temperature)."], "structure": {"cell": {"a": 6.197, "c": 12.416}, "sites": [["Cu", "4a", 0, 0, 0], ["In", "4b", 0, 0, 0.5], ["Te", "8d", 0.2157, 0.25, 0.125]], "relaxed_in": "r²SCAN+rVV10", "starting_structure": "a measured one from the Crystallography Open Database"}, "ground_state": {"method": "r²SCAN+rVV10", "program": "dft", "energy_above_hull_meV_per_atom": 0, "magnetic_order": "none"}, "notes_on_the_results": {"notes": ["A separate calculation of its harmonic spectrum, by frozen waves, found no imaginary mode at its own wavevectors."]}, "run_times": {"this_property": ["r²SCAN+rVV10 relaxation in a fixed cell, 5 runs (8 atoms, 144 k-points): from 7 s (1 step) to 13 s (3 steps) on 16 vCPUs (AMD EPYC), summing to 50 s.", "r²SCAN+rVV10 finite-difference Γ-point phonons with their ground state, 4 runs (8 atoms): from 55 s (144 k-points) to 4.5 min (800 k-points) on 16 vCPUs (AMD EPYC), summing to 14 min.", "Together these used 3.9 vCPU-hours."]}}